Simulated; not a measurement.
{"material": "Hf0.5Zr0.5O2, as a (011) film at +1% biaxial strain", "series": ["Hf0.5Zr0.5O2, in a cell of 32 formula units, as a film at +1% strain: the film's plane changes", "Hf0.5Zr0.5O2, in a cell of 32 formula units, as a (011) film: the strain changes", "Fluorite oxides, in a cell of 32 formula units, as a (011) film at +1% strain: the host changes"], "method": "Plane-wave PAW DFT in our DFT code, with static nuclei, in a neutral periodic cell of 32 formula units, Hf16Zr16O64. Structures were searched with the learned potential PET-MAD, which also proposed the steps, and relaxed on r²SCAN+rVV10's forces at the k-point (¼, ¼, ¼). Values in r²SCAN, PBEsol and LDA are each relaxed again in that functional, on its own lattice, and HSE06's are single points on the r²SCAN+rVV10 structures. Energies, gaps and charges are taken on four k-points that include Γ, after a search for lower electronic states, which also tries spin in the main method, and in the others if the gap is narrow. A gap is between the last filled and the first empty level there, a defect's included. The smooth cutoff is centred at 570 eV, or 510 eV in HSE06. The film is a bulk cell with no surfaces, whose plane is held at this strain from the same composition's stress-free polar phase (positive is tensile). It can stretch and shear out of that plane. The polar phase's long axis is a, its polar and spacer layers alternate along b, and its polar axis is c. Space groups are those of the pure oxides. Each phase was tested for a plateau by relaxing its atoms further, towards 0.001 eV/Å, and then its cell if they moved, and any fall of over 0.5 meV per formula unit was kept. The cations are in one fixed quasi-random arrangement. Coordinations are Hoppe's effective ones, with their weighted bond lengths. Each rival phase is clamped to the same plane, in the lowest of the orientations that fit it best. The polar phase has the film's named orientation, and is listed again in its own lowest one, which is the fair match for its rivals. Lattices are in the first one's axes. For the monoclinic phase, a second search over more orientations found a form that is 8.8 meV per formula unit lower in r²SCAN+rVV10. Each other functional tried both forms, and has its lower one, which is the second search's in LDA. For the other phases the other methods keep the main one's orientations, which needn't be their lowest, as the functionals differ in how far they favour a denser one. A phase that wasn't found may last in an orientation that fits less well. Two cells' levels are lined up by the mean electrostatic potential at their O atoms. There is no vibrational, surface or interface energy.", "known_errors": ["The checks against measurements give mean differences, for r²SCAN+rVV10 unless another method is named. Our marks were set beforehand. A value's is in brackets, and changes between compositions or stresses have to be within 50% of their size, with 80% going the right way.", "The polar phase's lattice constants, against measured ones of HfO2 with Ce, Y or Zr and of ZrO2: 0.6% off on 16 values (mark 1%). This met our marks.", "The HSE06 gap, against a film of Hf0.5Zr0.5O2: 6% too high on 1 value (mark 10%). This met our marks.", "The tetragonal phase's energy over the monoclinic's at 0 K, against the heats of that change in hot HfO2 and ZrO2: 28% too high on 2 values (mark 30%); the change is 98% off. This missed our marks.", "Whether the dopants with which one lab found a high remanent polarisation (Y, La, Sr, Ba, Nd, Sm and Er) favour polar over monoclinic HfO2, at 6.25%, more than those with a low one (Al, Ga, In, Mg, Co and Ni): 42 of 42 pairs go the right way. This met our marks. The order within either group wasn't tested.", "Which way HfO2's phases move with more Y, Sr, Ba, Mg or Ce, against experiment: 5 of 6 go the right way. This met our marks. The wrong one is Mg's.", "Other dopants weren't checked, nor the effects of vacancies or strain.", "VASP's r²SCAN+rVV10 differs by 6% on 23 energies (of 36 meV per formula unit on average).", "In undoped crystals, on 33 energies (of 47 meV per formula unit on average), the differences from the RPA are 6% for r²SCAN+rVV10, 33% for r²SCAN, 13% for PBEsol, 35% for LDA and 50% for HSE06.", "A doped cell's stress-free phases are searched twice, the second time harder. So a lower form may remain.", "Another quasi-random arrangement of the dopants changed 84 energies between phases by 24% on average, and 28 meV per formula unit at most."], "energy_over_the_polar_phase_meV_per_formula_unit": {"monoclinic (P2₁/c)": {"r²SCAN+rVV10": 65.7, "r²SCAN": 59.6, "PBEsol": 58.9, "LDA": 61.9, "HSE06": 59.5, "methods_agree_on_the_sign": "yes"}, "antipolar orthorhombic (Pbca)": {"r²SCAN+rVV10": -11.7, "r²SCAN": -6.6, "PBEsol": -9.6, "LDA": -12.5, "HSE06": -4.5, "methods_agree_on_the_sign": "yes"}, "tetragonal (P4₂/nmc)": {"r²SCAN+rVV10": 62.3, "r²SCAN": 60.6, "PBEsol": 60.6, "LDA": 57.8, "HSE06": 62.4, "methods_agree_on_the_sign": "yes"}, "best-oriented polar": {"r²SCAN+rVV10": 0.0, "r²SCAN": 0.0, "PBEsol": 0.0, "LDA": 0.0, "HSE06": 0.0, "methods_agree_on_the_sign": "too close to tell"}}, "lowest_of_these": {"r²SCAN+rVV10": "antipolar", "r²SCAN": "antipolar", "PBEsol": "antipolar", "LDA": "antipolar", "HSE06": "antipolar"}, "changes": {"from": "Hf0.5Zr0.5O2, as a (011) film at 0% biaxial strain", "the monoclinic (P2₁/c) phase's energy over that of the polar phase in the film's named orientation, in meV per formula unit": {"r²SCAN+rVV10": 0.4, "r²SCAN": 11.4, "PBEsol": 7.9, "LDA": -8.7, "HSE06": 28.0, "methods_agree_on_the_sign": "no"}, "the antipolar orthorhombic (Pbca) phase's energy over that of the polar phase in the film's named orientation, in meV per formula unit": {"r²SCAN+rVV10": 4.6, "r²SCAN": 5.7, "PBEsol": 4.0, "LDA": 3.1, "HSE06": 5.7, "methods_agree_on_the_sign": "yes"}, "the tetragonal (P4₂/nmc) phase's energy over that of the polar phase in the film's named orientation, in meV per formula unit": {"r²SCAN+rVV10": 4.0, "r²SCAN": 1.3, "PBEsol": 4.7, "LDA": 8.5, "HSE06": 4.5, "methods_agree_on_the_sign": "too close to tell"}, "the best-oriented polar phase's energy over that of the polar phase in the film's named orientation, in meV per formula unit": {"r²SCAN+rVV10": 0.0, "r²SCAN": 0.0, "PBEsol": 0.0, "LDA": 0.0, "HSE06": 0.0, "methods_agree_on_the_sign": "too close to tell"}, "the polar phase's gap, in eV": {"r²SCAN+rVV10": -0.03, "r²SCAN": -0.02, "PBEsol": -0.02, "LDA": -0.03, "HSE06": -0.03, "methods_agree_on_the_sign": "too close to tell"}, "the polar phase's last filled and first empty levels, in eV": {"HSE06": [-0.02, -0.04]}}, "phases": {"polar orthorhombic (Pca2₁)": {"search": "PET-MAD relaxed 1 start, of which 1 kept this phase, and r²SCAN+rVV10 refined 1.", "r²SCAN+rVV10": {"a_b_c_A": [5.303, 5.042, 5.072], "angles_deg": [91.0, 90.0, 90.0], "volume_per_cation_site_A3": 33.9, "by_element": {"Hf": {"coordination": 6.7, "bond_A": 2.139, "bader_charge_e": 2.73}, "Zr": {"coordination": 6.7, "bond_A": 2.151, "bader_charge_e": 2.69}, "O": {"coordination": 3.4, "bond_A": 2.144, "bader_charge_e": -1.36}}, "mean_anion_shifts_from_fluorite_A": {"tetragonal_along_a": 0.362, "polar_along_c": 0.279, "antipolar_along_c": 0.28}, "mean_stress_in_the_plane_GPa": 3.7}, "r²SCAN": {"a_b_c_A": [5.319, 5.053, 5.087], "angles_deg": [91.0, 90.0, 90.0]}, "PBEsol": {"a_b_c_A": [5.295, 5.035, 5.064], "angles_deg": [91.0, 90.0, 90.0]}, "LDA": {"a_b_c_A": [5.25, 4.997, 5.021], "angles_deg": [91.1, 90.0, 90.0]}, "gap_eV": {"r²SCAN+rVV10": 4.55, "r²SCAN": 4.56, "PBEsol": 4.01, "LDA": 4.02, "HSE06": 5.69}}, "monoclinic (P2₁/c)": {"search": "PET-MAD relaxed 19 starts, of which 15 kept this phase, and r²SCAN+rVV10 refined 12.", "r²SCAN+rVV10": {"a_b_c_A": [5.303, 4.927, 5.001], "angles_deg": [93.2, 90.0, 90.0], "volume_per_cation_site_A3": 32.61, "by_element": {"Hf": {"coordination": 6.7, "bond_A": 2.119, "bader_charge_e": 2.72}, "Zr": {"coordination": 6.6, "bond_A": 2.131, "bader_charge_e": 2.68}, "O": {"coordination": 3.3, "bond_A": 2.12, "bader_charge_e": -1.35}}, "mean_stress_in_the_plane_GPa": -6.6}, "r²SCAN": {"a_b_c_A": [5.319, 5.243, 5.02], "angles_deg": [89.6, 94.5, 94.3]}, "PBEsol": {"a_b_c_A": [5.295, 5.236, 4.989], "angles_deg": [89.6, 94.6, 94.4]}, "LDA": {"a_b_c_A": [5.25, 4.887, 4.945], "angles_deg": [93.3, 90.0, 90.0]}, "gap_eV": {"r²SCAN+rVV10": 4.62, "r²SCAN": 4.47, "PBEsol": 3.9, "LDA": 4.05, "HSE06": 5.52}, "last_filled_and_first_empty_levels'_shifts_from_the_polar_phase_eV": {"HSE06": [-0.1, -0.26]}}, "antipolar orthorhombic (Pbca)": {"search": "PET-MAD relaxed 2 starts, of which 2 kept this phase, and r²SCAN+rVV10 refined 2.", "r²SCAN+rVV10": {"a_b_c_A": [5.303, 5.014, 5.076], "angles_deg": [91.3, 90.0, 90.0], "volume_per_cation_site_A3": 33.73, "by_element": {"Hf": {"coordination": 6.9, "bond_A": 2.145, "bader_charge_e": 2.73}, "Zr": {"coordination": 6.8, "bond_A": 2.157, "bader_charge_e": 2.69}, "O": {"coordination": 3.5, "bond_A": 2.149, "bader_charge_e": -1.36}}, "mean_stress_in_the_plane_GPa": 5.1}, "r²SCAN": {"a_b_c_A": [5.319, 5.025, 5.089], "angles_deg": [91.3, 90.0, 90.0]}, "PBEsol": {"a_b_c_A": [5.295, 5.008, 5.068], "angles_deg": [91.3, 90.0, 90.0]}, "LDA": {"a_b_c_A": [5.25, 4.971, 5.026], "angles_deg": [91.3, 90.0, 90.0]}, "gap_eV": {"r²SCAN+rVV10": 4.47, "r²SCAN": 4.45, "PBEsol": 3.91, "LDA": 3.94, "HSE06": 5.6}, "last_filled_and_first_empty_levels'_shifts_from_the_polar_phase_eV": {"HSE06": [-0.1, -0.19]}}, "tetragonal (P4₂/nmc)": {"search": "PET-MAD relaxed 1 start, of which 1 kept this phase, and r²SCAN+rVV10 refined 1.", "r²SCAN+rVV10": {"a_b_c_A": [5.303, 5.06, 5.06], "angles_deg": [91.0, 90.0, 90.0], "volume_per_cation_site_A3": 33.93, "by_element": {"Hf": {"coordination": 6.1, "bond_A": 2.122, "bader_charge_e": 2.73}, "Zr": {"coordination": 6.2, "bond_A": 2.142, "bader_charge_e": 2.69}, "O": {"coordination": 3.1, "bond_A": 2.132, "bader_charge_e": -1.36}}, "mean_stress_in_the_plane_GPa": 3.4}, "r²SCAN": {"a_b_c_A": [5.319, 5.07, 5.07], "angles_deg": [91.0, 90.2, 90.2]}, "PBEsol": {"a_b_c_A": [5.295, 5.052, 5.052], "angles_deg": [91.0, 90.0, 90.0]}, "LDA": {"a_b_c_A": [5.25, 5.012, 5.012], "angles_deg": [91.0, 90.0, 90.0]}, "gap_eV": {"r²SCAN+rVV10": 4.87, "r²SCAN": 4.87, "PBEsol": 4.3, "LDA": 4.25, "HSE06": 5.99}, "last_filled_and_first_empty_levels'_shifts_from_the_polar_phase_eV": {"HSE06": [-0.09, 0.21]}}, "non-polar orthorhombic (Pbcn)": {"search": "PET-MAD relaxed 4 starts, of which 0 kept this phase, and r²SCAN+rVV10 refined 1.", "not_found": "In r²SCAN+rVV10 it relaxed to a structure nearer to the tetragonal phase. It ended 0.05 Å rms from the pure tetragonal phase, with 0 atoms over 0.7 Å from its sites, and 4% of the way to the Pbcn phase. That end lies at +62.3 meV per formula unit from the polar phase."}, "best-oriented polar": {"search": "PET-MAD relaxed 2 starts, of which 2 kept this phase, and r²SCAN+rVV10 refined 2.", "r²SCAN+rVV10": {"a_b_c_A": [5.303, 5.042, 5.072], "angles_deg": [91.0, 90.0, 90.0], "volume_per_cation_site_A3": 33.9, "by_element": {"Hf": {"coordination": 6.7, "bond_A": 2.139, "bader_charge_e": 2.73}, "Zr": {"coordination": 6.7, "bond_A": 2.151, "bader_charge_e": 2.69}, "O": {"coordination": 3.4, "bond_A": 2.144, "bader_charge_e": -1.36}}, "mean_stress_in_the_plane_GPa": 3.7}, "r²SCAN": {"a_b_c_A": [5.319, 5.053, 5.087], "angles_deg": [91.0, 90.0, 90.0]}, "PBEsol": {"a_b_c_A": [5.295, 5.035, 5.064], "angles_deg": [91.0, 90.0, 90.0]}, "LDA": {"a_b_c_A": [5.25, 4.997, 5.021], "angles_deg": [91.1, 90.0, 90.0]}, "gap_eV": {"r²SCAN+rVV10": 4.55, "r²SCAN": 4.56, "PBEsol": 4.01, "LDA": 4.02, "HSE06": 5.69}, "last_filled_and_first_empty_levels'_shifts_from_the_polar_phase_eV": {"HSE06": [0.0, 0.0]}}}, "r²SCAN+rVV10_structure_of_the_polar_phase": {"cell_A": [[10.606, 0.0, 0.0], [-0.002, 10.083, -0.083], [-0.002, -0.098, 10.144]], "fractional_positions": {"Hf": "0.0164 0.0087 0.9998; 0.0165 0.0091 0.4995; 0.9836 0.2407 0.7498; 0.0166 0.5088 0.5004; 0.9843 0.7413 0.2509; 0.2660 0.2420 0.5004; 0.2658 0.7413 0.5002; 0.4841 0.2418 0.2509; 0.4844 0.2418 0.7507; 0.5169 0.5085 0.0001; 0.5167 0.5083 0.4999; 0.4842 0.7406 0.2505; 0.7333 0.0093 0.7498; 0.7657 0.2408 0.0000; 0.7657 0.2413 0.5006; 0.7658 0.7418 0.0009", "Zr": "0.9845 0.2417 0.2509; 0.0150 0.5083 0.9991; 0.9841 0.7427 0.7506; 0.2338 0.0076 0.2498; 0.2335 0.0089 0.7486; 0.2655 0.2419 0.0001; 0.2340 0.5085 0.2499; 0.2340 0.5080 0.7489; 0.2650 0.7412 0.0002; 0.5163 0.0085 0.9995; 0.5159 0.0090 0.4989; 0.4852 0.7414 0.7502; 0.7340 0.0084 0.2491; 0.7336 0.5080 0.2498; 0.7338 0.5075 0.7498; 0.7658 0.7423 0.5003", "O": "0.1348 0.1420 0.1248; 0.1150 0.1433 0.3761; 0.1343 0.1449 0.6246; 0.1131 0.1434 0.8747; 0.0659 0.4087 0.1796; 0.1823 0.4087 0.4312; 0.0648 0.4089 0.6798; 0.1834 0.4092 0.9302; 0.1344 0.6437 0.1263; 0.1145 0.6441 0.3760; 0.1356 0.6434 0.6243; 0.1145 0.6433 0.8752; 0.0657 0.9081 0.1787; 0.1832 0.9090 0.4313; 0.0650 0.9103 0.6783; 0.1826 0.9095 0.9294; 0.3856 0.1062 0.1253; 0.3651 0.1075 0.3746; 0.3847 0.1073 0.6243; 0.3656 0.1066 0.8740; 0.3170 0.3392 0.1814; 0.4317 0.3413 0.4299; 0.3168 0.3391 0.6801; 0.4333 0.3410 0.9292; 0.3857 0.6053 0.1246; 0.3655 0.6064 0.3749; 0.3849 0.6058 0.6235; 0.3658 0.6050 0.8750; 0.3176 0.8389 0.1815; 0.4324 0.8400 0.4298; 0.3162 0.8398 0.6792; 0.4321 0.8405 0.9302; 0.6352 0.1447 0.1251; 0.6149 0.1454 0.3753; 0.6356 0.1443 0.6256; 0.6156 0.1442 0.8747; 0.5650 0.4090 0.1795; 0.6827 0.4089 0.4312; 0.5649 0.4087 0.6792; 0.6831 0.4084 0.9312; 0.6348 0.6440 0.1253; 0.6136 0.6433 0.3754; 0.6350 0.6425 0.6252; 0.6147 0.6432 0.8766; 0.5661 0.9084 0.1804; 0.6835 0.9099 0.4301; 0.5664 0.9101 0.6805; 0.6841 0.9087 0.9291; 0.8847 0.1056 0.1235; 0.8653 0.1061 0.3754; 0.8844 0.1051 0.6243; 0.8650 0.1051 0.8742; 0.8164 0.3398 0.1789; 0.9312 0.3412 0.4313; 0.8164 0.3383 0.6807; 0.9319 0.3394 0.9290; 0.8846 0.6068 0.1250; 0.8664 0.6059 0.3750; 0.8854 0.6054 0.6248; 0.8640 0.6068 0.8754; 0.8169 0.8391 0.1808; 0.9331 0.8415 0.4291; 0.8163 0.8408 0.6810; 0.9322 0.8405 0.9320"}}, "run_times": ["one phase's search with PET-MAD, and its r²SCAN+rVV10 relaxations in our DFT code, 5 runs (96 atoms): 59 to 85 s each on 4 vCPUs (AMD EPYC).", "tighter r²SCAN+rVV10 relaxations of the phases in our DFT code, 7 runs (96 atoms): 54 to 147 s each on 8 vCPUs (AMD EPYC, AMD EPYC 9755, Intel Xeon).", "one phase's r²SCAN+rVV10 relaxations in our DFT code as a clamped film, with starts and steps from PET-MAD, 7 runs (96 atoms): 122 to 345 s each on 8 vCPUs (AMD EPYC, AMD EPYC 9755, Intel Xeon).", "r²SCAN+rVV10 single points in our DFT code, with a search for lower electronic states and Bader charges (96 atoms): 1,257 s on 8 vCPUs (AMD EPYC).", "the phases, bands and saddle relaxed again in r²SCAN, in our DFT code, with steps from PET-MAD, 2 runs (96 atoms): 103 to 2,877 s each on 8 vCPUs (AMD EPYC, AMD EPYC 9755).", "tighter r²SCAN relaxations of the phases in our DFT code, 2 runs (96 atoms): 49 to 269 s each on 8 vCPUs (AMD EPYC, AMD EPYC 9755).", "r²SCAN single points in our DFT code, with a search for lower electronic states (96 atoms): 936 s on 8 vCPUs (AMD EPYC 9755).", "the phases, bands and saddle relaxed again in PBEsol, in our DFT code, with steps from PET-MAD, 2 runs (96 atoms): 54 to 1,337 s each on 8 vCPUs (AMD EPYC, AMD EPYC 9755).", "tighter PBEsol relaxations of the phases in our DFT code, 2 runs (96 atoms): 35 to 214 s each on 8 vCPUs (AMD EPYC, AMD EPYC 9755).", "PBEsol single points in our DFT code, with a search for lower electronic states (96 atoms): 155 s on 8 vCPUs (AMD EPYC 9755).", "the phases, bands and saddle relaxed again in LDA, in our DFT code, with steps from PET-MAD, 2 runs (96 atoms): 102 to 1,810 s each on 8 vCPUs (AMD EPYC, AMD EPYC 9755).", "tighter LDA relaxations of the phases in our DFT code, 2 runs (96 atoms): 29 to 165 s each on 8 vCPUs (AMD EPYC, AMD EPYC 9755).", "LDA single points in our DFT code, with a search for lower electronic states (96 atoms): 215 s on 8 vCPUs (AMD EPYC 9755).", "HSE06 single points in our DFT code, with a search for lower electronic states, 2 runs (96 atoms): 70 to 73 s each on one H100."]}